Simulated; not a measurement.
{"formula": "CaMgSi", "space_group": "Pnma", "property": "point defect", "of": {"defect": "Si vacancy"}, "method": {"name": "HSE06 supercell at one k-point, with the atoms held where r²SCAN left them after a search in PBEsol, and corrected for its size", "program": "VASP 6.6.1, with our DFT code for the band gap and the permittivities, and pydefect 0.10.1 for the correction", "known_error": "Seven anion vacancies' levels were 0.5 eV from measured ones on average."}, "notes": ["Charges from +4 to +2 were calculated, in a supercell of 48 atoms whose images lie 11.1 Å apart. There, at one mean-value k-point, away from Γ, VASP relaxed five defect structures with PBEsol, and then, with r²SCAN, the best at each charge that the defect held. A relaxation stops, often at its first step in the second functional, once it is predicted to gain under 4 meV more in the first or 8 meV in the second, and that gain is counted. One that runs out of steps may have up to 50 meV left. The size correction (after Kumagai and Oba) uses a static permittivity of 24 to 28 by axis, from our DFT code's perturbation theory with r²SCAN. That functional gives this crystal a direct gap of only 0.18 eV, so the permittivity is a rough one, from a coarse k-mesh that avoids the points of high symmetry.", "VASP then ran HSE06 on one of the defect's structures and on the perfect cell, with the atoms held. Those are the states that were stable in r²SCAN or might become so, and the hybrid hasn't tested any other charge. The valence-band top is the perfect cell's highest level, moved by r²SCAN's step from its k-point to the true top, and the gap of 0.3 eV is HSE06's by our DFT code.", "A shallow level's depth isn't the hybrid's own, since the model takes its mass and permittivity from the study in r²SCAN."], "caution": "Some of these results are doubtful; see the notes after them.", "values": {"host_band_gap_eV": 0.29, "stable_charges": [2, 1, 0], "further_charges_may_be_stable": true, "transition_levels": [{"charges": "+2/+1", "above_valence_band_eV": 0.24, "below_conduction_band_eV": 0.05, "kind": "shallow donor"}, {"charges": "+1/0", "above_valence_band_eV": 0.28, "below_conduction_band_eV": 0.01, "kind": "shallow donor"}]}, "structure": {"cell": {"a": 7.473, "b": 4.426, "c": 8.272}, "sites": [["Ca", "4c", 0.0189, 0.25, 0.1811], ["Mg", "4c", 0.1435, 0.25, 0.5639], ["Si", "4c", 0.271, 0.25, 0.8861]], "relaxed_in": "r²SCAN", "starting_structure": "a measured one from the Crystallography Open Database"}, "ground_state": {"method": "r²SCAN", "program": "our DFT code", "energy_above_hull_meV_per_atom": 0, "magnetic_order": "none"}, "notes_on_the_results": {"notes": ["As the Fermi level rises through the gap, the defect's charge goes from +2 to +1, then 0. (+2/+1) is shallow: no supercell had that charge, and a hydrogen-like model with a calculated band mass of 0.61 free-electron masses binds it by roughly 0.049 eV. (+1/0) is shallow: no supercell had that charge, and a hydrogen-like model with a calculated band mass of 0.61 free-electron masses binds it by roughly 0.012 eV. No negative state was found to be stable in the gap.", "Counting from the valence-band top, the study from r²SCAN's energies, in the same gap, has (+2/+1) shallow, about 0.049 eV from the conduction-band bottom by a hydrogen-like model; (+1/0) shallow, about 0.012 eV from the conduction-band bottom by a hydrogen-like model.", "At a charge of +2, its 4 nearest Mg (at first 2.73 to 2.83 Å away) move about 0.05 Å outwards, and its 5 nearest Ca (at first 3.08 to 3.20 Å away) move about 0.1 Å outwards.", "No run was made at a charge of +1 and 0, so a deeper state there isn't ruled out. No run was made at a negative charge, since the search stops where PBEsol shows no level of the defect's own for more electrons, so such a state isn't ruled out.", "The remaining notes are on the crystal's structure and ground state.", "Learned potentials relaxed some other structures of this formula and put them higher, and DFT didn't calculate them, so one may still be lower.", "In r²SCAN, a gap as narrow as this crystal's is often half the real one, or less."]}, "run_times": {"this_property": ["Our DFT code, r²SCAN single point (12 atoms, 45 k-points): 5 s on 4 vCPUs (AMD EPYC).", "Our DFT code, HSE06 single point with band energies, 3 runs (12 atoms, 54 k-points): from 68 s (bands at 2 k-points) to 87 s (bands at 4 k-points) on 16 vCPUs (AMD EPYC), summing to 3.8 min.", "Our DFT code, r²SCAN single point with band energies (12 atoms, 72 k-points, bands at 4 k-points): 8 s on 4 vCPUs (AMD EPYC).", "Our DFT code, r²SCAN DFPT permittivity and Born charges with their ground state (12 atoms, 45 k-points): 84 s on 16 vCPUs (AMD EPYC).", "Our DFT code, r²SCAN DFPT Γ-point phonons with their ground state (12 atoms, 45 k-points): 5.2 min on 16 vCPUs (AMD EPYC).", "pydefect, finite-size charge corrections, 7 runs: 2 to 4 s each on 4 vCPUs (AMD EPYC), summing to 21 s.", "Its runs, timed or not, include those on the perfect crystal, and the semilocal search for the defect's structures."]}}